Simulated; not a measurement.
{"formula": "AgNbS3", "space_group": "Cmcm", "property": "Bader charges", "method": {"name": "r²SCAN, with Bader's analysis of the density", "program": "our DFT code", "known_error": "In our tests on over 100 crystals, our DFT code's and VASP's mean charges of an element differed by 0.01 e in the median, and by about 0.3 e at most, in perchlorates, where our DFT code's match a calculation with all the electrons."}, "notes": ["A Bader charge is not an oxidation state: in a salt it's usually smaller, and in an alloy it also counts how the atoms share the space.", "Our own script averages the atoms' charges, and gives any maximum of the density on a bond between two like atoms of a non-metal or metalloid to those atoms.", "Electrons between the atoms, as in an electride, count as an atom's unless the density has a maximum there.", "The remaining notes are on the crystal's structure and ground state.", "r²SCAN puts Cu's and Ag's filled d levels too high, so such a compound's gap is typically 0.6 to 1.1 eV too narrow, and can close."], "structure": {"cell": {"a": 3.393, "b": 14.121, "c": 7.798}, "sites": [["Ag", "4a", 0, 0, 0], ["Nb", "4c", 0, 0.2629, 0.25], ["S", "4c", 0, 0.8977, 0.25], ["S", "8f", 0, 0.3269, 0.5703]], "relaxed_in": "r²SCAN", "starting_structure": "a calculated one from the Open Quantum Materials Database"}, "values": {"mean_charges_e": {"Ag": 0.47, "Nb": 1.94, "S": -0.8}, "mean_basin_volumes_Å3": {"Ag": 20.3, "Nb": 11.7, "S": 20.5}}, "ground_state": {"method": "r²SCAN", "program": "our DFT code", "energy_above_hull_meV_per_atom": 2, "magnetic_order": "none"}, "run_times": {"this_property": ["Our DFT code, r²SCAN single point with Bader charges (10 atoms, 540 k-points): 28 s on 4 vCPUs (AMD EPYC)."]}}